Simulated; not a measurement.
{"formula": "K2FeF5", "space_group": "Pnma", "property": "electronic permittivity and Born charges", "method": {"name": "HSE06 perturbation theory, with the ions held, on the structure from r²SCAN+U (U = 2.5 eV on Fe), in its magnetic order", "program": "dft", "known_error": "In our tests of HSE06 on 15 magnetic insulators, beside four in which it gave no value or didn't finish, the electronic permittivity was typically 6% from the measured one, and no crystal's mean error was much over 10%, except in two compounds of Eu, whose values were 20 and 51% too high."}, "notes": ["The indices and the reflectance, at normal incidence, hold well below the gap and above the vibrations, and the polarisability is by Clausius and Mossotti's relation. A single permittivity is a mean over directions, and the single index and the reflectance follow from the mean electronic permittivity. The principal indices are listed lowest first, and the birefringence is their spread.", "Tensors have x along a and y in the plane of a and b, and a Born tensor is that of the atom at its site's listed position, with a row for each direction of the field. An element's sites are numbered in the structure's order.", "The structure's stability wasn't tested in HSE06.", "The remaining notes are on the crystal's structure and ground state.", "In our tests on five chlorides and bromides, the gap in r²SCAN with a U was up to 1.5 eV too narrow. We have tested no fluoride, whose gap may be several eV too narrow.", "r²SCAN+U can choose the wrong magnetic order, or give one to a crystal that really has none."], "values": {"electronic_permittivity": 2.15, "refractive_index": 1.47, "principal_refractive_indices": [1.462, 1.462, 1.475], "birefringence": 0.013, "reflectance_below_the_gap": 0.036, "electronic_polarisability_Å3_per_formula_unit": 7.9, "electronic_permittivity_tensor": [[2.14, 0, 0], [0, 2.17, 0], [0, 0, 2.14]], "born_charges_e": [{"site": "K1", "mean": 1.22, "tensor": [[1.11, 0, -0.03], [0, 1.22, 0], [0.01, 0, 1.33]]}, {"site": "K2", "mean": 1.19, "tensor": [[1.25, 0, -0.09], [0, 1.15, 0], [-0.09, 0, 1.16]]}, {"site": "Fe", "mean": 3.23, "tensor": [[3.19, 0, -0.02], [0, 3.39, 0], [-0.03, 0, 3.1]]}, {"site": "F1", "mean": -1.21, "tensor": [[-1.25, 0.59, -0.3], [0.65, -1.5, 0.36], [-0.31, 0.32, -0.9]]}, {"site": "F2", "mean": -1.13, "tensor": [[-1.02, 0, -0.37], [0, -0.89, 0], [-0.26, 0, -1.49]]}, {"site": "F3", "mean": -1.08, "tensor": [[-1.0, 0, -0.29], [0, -0.86, 0], [-0.33, 0, -1.4]]}, {"site": "F4", "mean": -1.1, "tensor": [[-1.15, -0.34, 0.18], [-0.33, -1.26, 0.19], [0.18, 0.19, -0.9]]}]}, "structure": {"cell": {"a": 7.326, "b": 5.662, "c": 11.519}, "sites": [["K", "4c", 0.0171, 0.25, 0.223], ["K", "4c", 0.3417, 0.25, 0.9152], ["Fe", "4c", 0.3279, 0.25, 0.5632], ["F", "4a", 0, 0, 0], ["F", "4c", 0.2197, 0.25, 0.4098], ["F", "4c", 0.4761, 0.25, 0.6981], ["F", "8d", 0.1743, 0.0031, 0.6151]], "relaxed_in": "r²SCAN+U (U = 2.5 eV on Fe)", "starting_structure": "a measured one from the Crystallography Open Database"}, "ground_state": {"method": "r²SCAN+U", "program": "dft", "energy_above_hull_meV_per_atom": 0, "magnetic_order": "antiferromagnetic"}, "run_times": {"this_property": ["HSE06 single point (32 atoms, 8 k-points, spin-polarised): 92 s on 16 vCPUs (Intel Xeon).", "HSE06 DFPT permittivity and Born charges with their ground state (32 atoms, 8 k-points, further k-points of its own for the field's response, spin-polarised): 8.1 min on 32 vCPUs (Intel Xeon).", "Together these used 4.7 vCPU-hours."]}}